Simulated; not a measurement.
{"formula": "Bi2Cu2ZrO4Se2", "space_group": "I4/mmm", "property": "spin–orbit splittings at the band edges", "method": {"name": "r²SCAN with spin–orbit coupling", "program": "dft", "known_error": "In our tests on 11 semiconductors with no atom heavier than tellurium, r²SCAN's split-off energies were typically 5% under the measured ones (in Carrier and Wei, arXiv:cond-mat/0403409), while its gaps are usually too narrow, and its spin splittings have had only one test against measurement (Sakano et al., arXiv:1205.3005)."}, "notes": ["The bands, and so the gap, were made self-consistent with spin–orbit coupling, with no atom moved.", "The crystal has an inversion, which with time reversal keeps every level twofold, so no band's spins are split.", "Coordinates of k are in the reciprocal axes of the conventional cell.", "The remaining notes are on the crystal's structure and ground state.", "r²SCAN binds monovalent Cu in oxides too weakly against divalent Cu and the metal, by about 0.1 eV for each Cu atom in our test against measurement. So it makes Cu₂O unstable against CuO and Cu, though the real one is stable.", "The ground state's two gaps alone don't show whether spin–orbit coupling has inverted the bands.", "r²SCAN puts Cu's and Ag's filled d levels too high, so such a compound's gap is typically 0.8 to 1.5 eV too narrow, and can close.", "With spin–orbit coupling a gap in r²SCAN is usually too narrow, unless the bands are inverted, so it needn't be nearer the real one than the gap without."], "caution": "Some of these results are doubtful; see the notes after them.", "structure": {"cell": {"a": 3.771, "c": 23.832}, "sites": [["Bi", "4e", 0, 0, 0.3927], ["Cu", "4d", 0, 0.5, 0.25], ["Zr", "2a", 0, 0, 0], ["O", "8g", 0, 0.5, 0.0522], ["Se", "4e", 0, 0, 0.1815]], "relaxed_in": "r²SCAN", "starting_structure": "a calculated one from the Alexandria database"}, "values": {"r²SCAN_gap_without_the_coupling_eV": 0.6, "r²SCAN_gap_with_the_coupling_eV": 0.34, "valence_top_at": "near k = (0.17, 0.17, 1)", "conduction_bottom_at": "Γ", "valence_spin_splitting_meV": 0, "valence_spin_splitting_coefficient_α_eV_Å": 0, "conduction_spin_splitting_meV": 0, "conduction_spin_splitting_coefficient_α_eV_Å": 0}, "ground_state": {"method": "r²SCAN", "program": "dft", "energy_above_hull_meV_per_atom": 52, "magnetic_order": "none"}, "notes_on_the_results": {"notes": ["In so narrow a gap the coupling may have inverted the bands, which this calculation doesn't check.", "Without the coupling, neither edge is a threefold level that lies clear of the other bands, so no split-off energy is given."]}, "run_times": {"this_property": ["r²SCAN+SOC single point with band energies (11 atoms, 100 k-points, with a search for the band edges over many further k-points): 15 s on 16 vCPUs (Intel Xeon)."]}}